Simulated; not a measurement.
{"formula": "C13SbN2H11Br2", "space_group": "Cm", "property": "spin–orbit splittings at the band edges", "method": {"name": "r²SCAN with spin–orbit coupling", "program": "dft", "known_error": "In our tests on 11 semiconductors with no atom heavier than tellurium, r²SCAN's split-off energies were typically 5% under the measured ones (in Carrier and Wei, arXiv:cond-mat/0403409), while its gaps are usually too narrow, and its spin splittings have had only one test against measurement (Sakano et al., arXiv:1205.3005)."}, "notes": ["The bands, and so the gap, were made self-consistent with spin–orbit coupling, with no atom moved.", "Coordinates of k are in the reciprocal axes of the conventional cell.", "The remaining notes are on the crystal's structure and ground state.", "In a crystal of molecules, the gap in r²SCAN+rVV10 was typically 35 to 45% narrower than by G₀W₀ in our tests."], "values": {"r²SCAN_gap_without_the_coupling_eV": 2.19, "r²SCAN_gap_with_the_coupling_eV": 2.17, "valence_top_at": "near k = (0.04, 0.96, 0.46)", "conduction_bottom_at": "Γ", "valence_spin_splitting_meV": 3, "valence_spin_splitting_coefficient_α_eV_Å": 0.08, "conduction_spin_splitting_meV": 0, "conduction_spin_splitting_coefficient_α_eV_Å": "under 0.05"}, "structure": {"cell": {"a": 7.69, "b": 16.562, "c": 5.508, "beta": 98.53}, "sites": [["N", "4b", 0, 0.0825, 0], ["H", "2a", 0.4899, 0, 0.9885], ["H", "4b", 0.0667, 0.1909, 0.858], ["H", "4b", 0.1468, 0.4253, 0.5983], ["H", "4b", 0.2328, 0.2961, 0.4175], ["H", "4b", 0.3589, 0.054, 0.176], ["H", "4b", 0.3944, 0.2266, 0.1164], ["C", "2a", 0.3673, 0, 0.0655], ["C", "4b", 0.2205, 0.459, 0.4788], ["C", "4b", 0.3063, 0.3303, 0.2989], ["C", "4b", 0.3105, 0.4149, 0.3133], ["C", "4b", 0.3961, 0.2917, 0.1344], ["C", "4b", 0.4088, 0.4569, 0.1558], ["C", "4b", 0.4925, 0.3374, 0.9878], ["Sb", "2a", 0.1609, 0, 0.7597], ["Br", "4b", 0.3246, 0.1426, 0.6194]], "relaxed_in": "r²SCAN+rVV10", "starting_structure": "a measured one from the Crystallography Open Database"}, "ground_state": {"method": "r²SCAN+rVV10", "program": "dft", "energy_above_hull_meV_per_atom": 202, "magnetic_order": "none"}, "notes_on_the_results": {"notes": ["Without the coupling, neither edge is a threefold level that lies clear of the other bands, so no split-off energy is given.", "Spins at the valence edge: the band's two branches lie 2.8 meV apart. The edge lies 0.057 Å⁻¹ from the zone-boundary point k = (0, 1, 0.5), where time reversal makes them meet, and under 1 meV higher than the band there. Near that point they part by 2αk, with a linear coefficient α of 0.08 eV Å along [0 1 0], under 0.05 roughly along [3 0 1], and next to nothing at right angles to both. The edge was found in a direction in which α is under 0.05 eV Å. The spins mix Rashba's pattern with Dresselhaus's. Their component along any one axis makes up at most 84% of their squared length, with each direction of k weighted by its splitting squared. Rashba's pattern makes up 73% of the spins' squared length, with the same weights.", "Spins at the conduction edge: the band's two branches lie within 1 meV of each other. Near Γ they have no splitting that is linear in k, or one with a coefficient under 0.05 eV Å. The fit gives about 0.013, which is too small to be resolved here."]}, "run_times": {"this_property": ["r²SCAN single point (29 atoms, 36 k-points): 29 s on 4 vCPUs (Intel Xeon).", "r²SCAN single point (29 atoms, 120 k-points): 18 s on 16 vCPUs (Intel Xeon).", "r²SCAN single point with band energies, 3 runs (29 atoms, 36 k-points): from 14 s (bands at 38 k-points) to 20 s (bands at 83 k-points) on 16 vCPUs (Intel Xeon), summing to 48 s.", "r²SCAN+SOC single point with band energies (29 atoms, 36 k-points, with a search for the band edges over many further k-points): 48 s on 16 vCPUs (Intel Xeon).", "Together these used 32 vCPU-minutes."]}}